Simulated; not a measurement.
{"formula": "C18H14BrN3O2S", "space_group": "P-1", "property": "electric field gradients and quadrupole couplings", "method": {"name": "r²SCAN+rVV10", "program": "dft", "known_error": "In our tests on 74 crystals, 83 quadrupole couplings of various elements lay typically 10% from the measured ones, and within 25% four times in five, though small ones can be far off."}, "notes": ["The gradients are for atoms at rest. Vzz is the tensor's principal value of largest size. A coupling is the size of eQVzz/h, for the isotope's tabulated quadrupole moment Q (Stone, IAEA, INDC(NDS)-0833, 2021). A site's number counts its element's sites in the structure's order.", "Our tests had no ²H, and no ¹⁴N in a molecule. Where water or a CH₃, NH₃ or NH₄ group turns, a measured coupling is an average, and can be far smaller.", "The remaining notes are on the crystal's structure and ground state.", "In a crystal of molecules, the gap in r²SCAN+rVV10 was typically 35 to 45% narrower than by G₀W₀ in our tests."], "caution": "Some of these results are doubtful; see the notes after them.", "values": {"sites": {"C1": {"Vzz_1e21_V_per_m2": 2.75, "asymmetry": 0.22}, "C2": {"Vzz_1e21_V_per_m2": 2.35, "asymmetry": 0.16}, "C3": {"Vzz_1e21_V_per_m2": 3.4, "asymmetry": 0.95}, "C4": {"Vzz_1e21_V_per_m2": -2.38, "asymmetry": 0.08}, "C5": {"Vzz_1e21_V_per_m2": 2.09, "asymmetry": 0.88}, "C6": {"Vzz_1e21_V_per_m2": -1.14, "asymmetry": 0.41}, "C7": {"Vzz_1e21_V_per_m2": -3.6, "asymmetry": 0.3}, "C8": {"Vzz_1e21_V_per_m2": 2.87, "asymmetry": 0.17}, "C9": {"Vzz_1e21_V_per_m2": 2.95, "asymmetry": 0.16}, "C10": {"Vzz_1e21_V_per_m2": 3.02, "asymmetry": 0.14}, "C11": {"Vzz_1e21_V_per_m2": 2.47, "asymmetry": 0.13}, "C12": {"Vzz_1e21_V_per_m2": 2.86, "asymmetry": 0.25}, "C13": {"Vzz_1e21_V_per_m2": 2.91, "asymmetry": 0.35}, "C14": {"Vzz_1e21_V_per_m2": 1.96, "asymmetry": 0.16}, "C15": {"Vzz_1e21_V_per_m2": 2.65, "asymmetry": 0.34}, "C16": {"Vzz_1e21_V_per_m2": 3.66, "asymmetry": 0.22}, "C17": {"Vzz_1e21_V_per_m2": 3.47, "asymmetry": 0.66}, "C18": {"Vzz_1e21_V_per_m2": 3.17, "asymmetry": 0.05}, "H1": {"Vzz_1e21_V_per_m2": 2.8, "asymmetry": 0.04, "isotope": "2H", "quadrupole_coupling_size_MHz": 0.194, "highest_NQR_line_MHz": 0.147}, "H2": {"Vzz_1e21_V_per_m2": 2.85, "asymmetry": 0.08, "isotope": "2H", "quadrupole_coupling_size_MHz": 0.197, "highest_NQR_line_MHz": 0.151}, "H3": {"Vzz_1e21_V_per_m2": 2.89, "asymmetry": 0.05, "isotope": "2H", "quadrupole_coupling_size_MHz": 0.2, "highest_NQR_line_MHz": 0.152}, "H4": {"Vzz_1e21_V_per_m2": 2.89, "asymmetry": 0.07, "isotope": "2H", "quadrupole_coupling_size_MHz": 0.2, "highest_NQR_line_MHz": 0.153}, "H5": {"Vzz_1e21_V_per_m2": 2.16, "asymmetry": 0.31, "isotope": "2H", "quadrupole_coupling_size_MHz": 0.149, "highest_NQR_line_MHz": 0.124}, "H6": {"Vzz_1e21_V_per_m2": 2.9, "asymmetry": 0.06, "isotope": "2H", "quadrupole_coupling_size_MHz": 0.201, "highest_NQR_line_MHz": 0.154}, "H7": {"Vzz_1e21_V_per_m2": 2.9, "asymmetry": 0.06, "isotope": "2H", "quadrupole_coupling_size_MHz": 0.2, "highest_NQR_line_MHz": 0.153}, "H8": {"Vzz_1e21_V_per_m2": 2.86, "asymmetry": 0.08, "isotope": "2H", "quadrupole_coupling_size_MHz": 0.198, "highest_NQR_line_MHz": 0.152}, "H9": {"Vzz_1e21_V_per_m2": 2.56, "asymmetry": 0.08, "isotope": "2H", "quadrupole_coupling_size_MHz": 0.177, "highest_NQR_line_MHz": 0.137}, "H10": {"Vzz_1e21_V_per_m2": 2.85, "asymmetry": 0.1, "isotope": "2H", "quadrupole_coupling_size_MHz": 0.197, "highest_NQR_line_MHz": 0.152}, "H11": {"Vzz_1e21_V_per_m2": 2.87, "asymmetry": 0.05, "isotope": "2H", "quadrupole_coupling_size_MHz": 0.198, "highest_NQR_line_MHz": 0.151}, "H12": {"Vzz_1e21_V_per_m2": 2.88, "asymmetry": 0.07, "isotope": "2H", "quadrupole_coupling_size_MHz": 0.199, "highest_NQR_line_MHz": 0.153}, "H13": {"Vzz_1e21_V_per_m2": 2.57, "asymmetry": 0.09, "isotope": "2H", "quadrupole_coupling_size_MHz": 0.178, "highest_NQR_line_MHz": 0.137}, "H14": {"Vzz_1e21_V_per_m2": 2.78, "asymmetry": 0.09, "isotope": "2H", "quadrupole_coupling_size_MHz": 0.192, "highest_NQR_line_MHz": 0.148}, "O1": {"Vzz_1e21_V_per_m2": 17.6, "asymmetry": 0.79, "isotope": "17O", "quadrupole_coupling_size_MHz": 10.9, "highest_NQR_line_MHz": 2.99}, "O2": {"Vzz_1e21_V_per_m2": -14.8, "asymmetry": 0.06, "isotope": "17O", "quadrupole_coupling_size_MHz": 9.13, "highest_NQR_line_MHz": 2.74}, "N1": {"Vzz_1e21_V_per_m2": -8.87, "asymmetry": 0.46, "isotope": "14N", "quadrupole_coupling_size_MHz": 4.39, "highest_NQR_line_MHz": 3.8}, "N2": {"Vzz_1e21_V_per_m2": -6.99, "asymmetry": 0.93, "isotope": "14N", "quadrupole_coupling_size_MHz": 3.45, "highest_NQR_line_MHz": 3.4}, "N3": {"Vzz_1e21_V_per_m2": -6.39, "asymmetry": 0.68, "isotope": "14N", "quadrupole_coupling_size_MHz": 3.16, "highest_NQR_line_MHz": 2.91}, "S": {"Vzz_1e21_V_per_m2": 16.2, "asymmetry": 0.72, "isotope": "33S", "quadrupole_coupling_size_MHz": 27.1, "highest_NQR_line_MHz": 14.7}, "Br": {"Vzz_1e21_V_per_m2": 71.9, "asymmetry": 0.07, "Vzz_axis": "towards a neighbouring C", "isotope": "79Br", "quadrupole_coupling_size_MHz": 536, "highest_NQR_line_MHz": 268}}}, "structure": {"cell": {"a": 4.985, "b": 9.496, "c": 17.906, "alpha": 84.08, "beta": 82.02, "gamma": 88.69}, "sites": [["C", "2i", 0.0152, 0.3745, 0.3172], ["C", "2i", 0.0542, 0.5534, 0.6194], ["C", "2i", 0.1327, 0.6003, 0.7431], ["C", "2i", 0.178, 0.0764, 0.7022], ["C", "2i", 0.201, 0.137, 0.7711], ["C", "2i", 0.2164, 0.9587, 0.59], ["C", "2i", 0.2699, 0.4574, 0.6166], ["C", "2i", 0.2813, 0.2841, 0.9076], ["C", "2i", 0.3136, 0.8276, 0.0106], ["C", "2i", 0.3291, 0.3424, 0.9721], ["C", "2i", 0.3521, 0.5082, 0.7403], ["C", "2i", 0.3595, 0.8858, 0.0755], ["C", "2i", 0.3937, 0.1018, 0.8158], ["C", "2i", 0.422, 0.4356, 0.6765], ["C", "2i", 0.4359, 0.1679, 0.8826], ["C", "2i", 0.463, 0.7042, 0.4534], ["C", "2i", 0.4668, 0.7814, 0.5228], ["C", "2i", 0.4693, 0.7134, 0.9864], ["H", "2i", 0.0615, 0.4279, 0.4277], ["H", "2i", 0.0539, 0.2205, 0.7833], ["H", "2i", 0.1845, 0.3011, 0.3153], ["H", "2i", 0.1221, 0.3285, 0.8766], ["H", "2i", 0.1431, 0.8993, 0.4867], ["H", "2i", 0.1566, 0.8717, 0.9786], ["H", "2i", 0.2079, 0.4316, 0.9909], ["H", "2i", 0.239, 0.9755, 0.0943], ["H", "2i", 0.2698, 0.6482, 0.4582], ["H", "2i", 0.4055, 0.6358, 0.3251], ["H", "2i", 0.4349, 0.6681, 0.9355], ["H", "2i", 0.4699, 0.492, 0.787], ["H", "2i", 0.4709, 0.7821, 0.4034], ["H", "2i", 0.4628, 0.9823, 0.1991], ["O", "2i", 0.3155, 0.3899, 0.5522], ["O", "2i", 0.3705, 0.2395, 0.4324], ["N", "2i", 0.0047, 0.1245, 0.6564], ["N", "2i", 0.0283, 0.0581, 0.5925], ["N", "2i", 0.2637, 0.88, 0.5302], ["S", "2i", 0.3875, 0.9401, 0.6679], ["Br", "2i", 0.0246, 0.6945, 0.8317]], "relaxed_in": "r²SCAN+rVV10", "starting_structure": "a measured one from the Crystallography Open Database"}, "ground_state": {"method": "r²SCAN+rVV10", "program": "dft", "energy_above_hull_meV_per_atom": 289, "magnetic_order": "none"}, "notes_on_the_results": {"notes": ["By Löwdin's projections, Br's p orbital along the axis of Vzz holds 1.22 electrons, and the two across it 1.95 each on average. These counts move charge from anions to cations, so they compare only between sites with like neighbours, and to about 0.03 electron. In our tests such counts followed large changes of a gradient, but not always those of about 10%.", "Where the asymmetry is near 1, Vzz's sign and axis say little.", "The remaining notes are on the crystal's structure and ground state.", "Its volume ends 7% smaller than in the measured structure from which it began. The calculation leaves out thermal and zero-point expansion."]}, "run_times": {"this_property": ["r²SCAN+rVV10 single point with electric field gradients (78 atoms, 56 k-points): 48 s on 16 vCPUs (Intel Xeon).", "r²SCAN+rVV10 single point (78 atoms, 56 k-points): 1.7 min on 16 vCPUs (Intel Xeon).", "Together these used 40 vCPU-minutes."]}}